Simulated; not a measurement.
{"formula": "K3NiNp2O9", "space_group": "P3m1", "property": "Bader charges", "method": {"name": "r²SCAN+U (U = 2.4 eV on Ni and 1 eV on Np), with Bader's analysis of the density", "program": "our DFT code", "known_error": "In our tests on over 100 crystals, our DFT code's and VASP's mean charges of an element differed by 0.01 e in the median, and by about 0.3 e at most, in perchlorates, where our DFT code's match a calculation with all the electrons."}, "notes": ["Sites are numbered by element in the order of the structure's list, and are given only where an element's atoms differ by 0.05 e or more.", "A Bader charge is not an oxidation state: in a salt it's usually smaller, and in an alloy it also counts how the atoms share the space.", "Our own script averages the atoms' charges, and gives any maximum of the density on a bond between two like atoms of a non-metal or metalloid to those atoms.", "The values leave out spin–orbit coupling.", "The remaining notes are on the crystal's structure and ground state.", "The ground state's moments on neptunium are the spins alone, without the orbital moments that spin–orbit coupling brings. The real moments on neptunium, and their order, may be quite different, or they may vanish.", "In our tests on oxides, the gap in r²SCAN with a U missed measured ones by 0.5 eV on average, and was about as often too wide as too narrow.", "With spin–orbit coupling a gap in r²SCAN+U is usually too narrow, so it needn't be nearer the real one than the gap without.", "r²SCAN+U can choose the wrong magnetic order, or give one to a crystal that really has none.", "With a U, an order of the d orbitals can distort a crystal far more than it really does."], "values": {"mean_charges_e": {"K": 0.85, "Ni": 1.4, "Np": 2.85, "O": -1.07}, "charges_of_unlike_sites_e": {"Np1": 2.91, "Np2": 2.79, "O1": -1.03, "O2": -1.09, "O3": -1.1}, "mean_basin_volumes_Å3": {"K": 16.9, "Ni": 9.2, "Np": 13.5, "O": 13.8}}, "structure": {"cell": {"a": 5.827, "c": 7.176}, "sites": [["K", "1a", 0, 0, 0], ["K", "1b", "1/3", "2/3", 0.3378], ["K", "1c", "2/3", "1/3", 0.653], ["Ni", "1a", 0, 0, 0.4911], ["Np", "1b", "1/3", "2/3", 0.8181], ["Np", "1c", "2/3", "1/3", 0.1774], ["O", "3d", 0.1713, 0.8287, 0.6661], ["O", "3d", 0.4974, 0.5026, 0.9914], ["O", "3d", 0.8314, 0.1686, 0.3281]], "relaxed_in": "r²SCAN+U (U = 2.4 eV on Ni and 1 eV on Np)", "starting_structure": "a calculated one from the Alexandria database"}, "ground_state": {"method": "r²SCAN+U", "program": "our DFT code", "energy_above_hull_meV_per_atom": 78, "magnetic_order": "antiferromagnetic"}, "notes_on_the_results": {"notes": ["The remaining notes are on the crystal's structure and ground state.", "The crystal's relaxation began in space group P-3m1 with 15 atoms in the primitive cell, and didn't keep that symmetry."]}, "run_times": {"this_property": ["Our DFT code, r²SCAN+U single point with Bader charges (30 atoms, 144 k-points, spin-polarised): 61 s on 16 vCPUs (Intel Xeon)."]}}